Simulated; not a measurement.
{"formula": "V4O5F7", "space_group": "P1", "property": "refractive index and optical absorption", "method": {"name": "r²SCAN+U by independent particles, moved to HSE06's gap, without excitons, local fields, phonons or spin–orbit coupling", "program": "dft", "known_error": "We have no test on magnets, and in our tests on 54 other crystals with direct gaps over 1.2 eV, it missed the refractive index measured below the gap by 3% on average."}, "notes": ["The onsets share the error of HSE06's gap. In our tests on seven magnetic oxides of Ti or V, HSE06's gap was 0.9 to 2.2 eV wider than the measured one.", "The remaining notes are on the crystal's structure and ground state.", "In our tests on five chlorides and bromides, the gap in r²SCAN with a U was up to 1.5 eV too narrow. We have tested no fluoride, whose gap may be several eV too narrow.", "r²SCAN+U can choose the wrong magnetic order, or give one to a crystal that really has none.", "A U can give moments to a compound with one d electron that really has none, as it does the metal SrVO₃, and VO₂, whose ions really pair."], "caution": "Some of these results are doubtful; see the notes after them.", "values": {"refractive_index_at_long_wavelengths": 2.04, "electronic_permittivity": 4.15, "refractive_index_at_589_nm": 2.17, "refractive_index_at_589_nm_by_polarisation": {"at 42° from c": 1.97, "at 38° from a": 2.09, "at 39° from b": 2.43}, "birefringence_at_long_wavelengths": 0.369, "birefringence_at_589_nm": 0.458, "abbe_number": null, "onset_of_direct_absorption_at_1_per_μm_eV": 2.78, "onset_above_band_gap_eV": 0.1, "onset_of_direct_absorption_at_10_per_μm_eV": 3.13, "direct_absorption_at_589_nm_per_μm": 0, "efficiency_of_an_ideal_solar_cell_0.5_μm_thick_by_direct_absorption_percent": 7.1}, "structure": {"cell": {"a": 5.112, "b": 5.242, "c": 8.903, "alpha": 72.96, "beta": 89.68, "gamma": 61.26}, "sites": [["V", "1a", 0, 0, 0], ["V", "1a", 0.2183, 0.5182, 0.7651], ["V", "1a", 0.5417, 0.0157, 0.5031], ["V", "1a", 0.7772, 0.5241, 0.2591], ["O", "1a", 0.0333, 0.7993, 0.8828], ["O", "1a", 0.0864, 0.2904, 0.8549], ["O", "1a", 0.569, 0.2635, 0.3527], ["O", "1a", 0.9003, 0.7812, 0.5917], ["O", "1a", 0.9105, 0.754, 0.1815], ["F", "1a", 0.0826, 0.2499, 0.4419], ["F", "1a", 0.4145, 0.7569, 0.6757], ["F", "1a", 0.4232, 0.7543, 0.0949], ["F", "1a", 0.4573, 0.2549, 0.6412], ["F", "1a", 0.5289, 0.7626, 0.3917], ["F", "1a", 0.5767, 0.29, 0.9351], ["F", "1a", 0.9738, 0.2362, 0.1501]], "relaxed_in": "r²SCAN+U (U = 1 eV on V)", "starting_structure": "a calculated one from the Materials Project"}, "ground_state": {"method": "r²SCAN+U", "program": "dft", "energy_above_hull_meV_per_atom": 10, "magnetic_order": "antiferromagnetic"}, "notes_on_the_results": {"notes": ["Every transition is moved up by 1.46 eV, which makes the least direct gap 2.69 eV, as in HSE06. That is also its band gap, to within 0.02 eV.", "The transition across r²SCAN+U's least direct gap is forbidden or nearly so: its Kane energy 2|p|²/m is under 0.01 eV. The first transition at that point whose mean Kane energy is 1 eV or more lies 2.96 eV higher.", "Some polarisation reaches 1 per μm at 2.73 eV, and at 3.21 eV all of them do, a spread of 0.47 eV. The first polarisation lies at 16° from b and the last at 35° from c, 61° apart.", "Up to 10 eV, the mean ε₂, smoothed by 0.1 eV, has peaks of 4.0 at 3.5 eV, 4.5 at 6.2 eV, 4.2 at 7.0 eV and 3.3 at 9.4 eV.", "The mean index rises by 0.1497 from 656 to 486 nm, for an Abbe number of 7.8, which doesn't count, since the crystal absorbs at or near those wavelengths.", "Sunlight (AM1.5G) offers 4.2 mA/cm² above the band gap of 2.68 eV, of which a film 500 nm thick on a mirror, with no reflection at its front, absorbs 3.2. With only the radiative loss of a perfect absorber with that gap, a film's efficiency would be 7.1%. That is as uncertain as the absorption near the edge.", "The shift exceeds the gap that it corrects, so the strength of the absorption near the edge is uncertain. Where that absorption is strong, the index is uncertain too, even at long wavelengths. In a magnet one shift for all transitions is crude, and those within an ion's own shell, which colour many such crystals, are missing."]}, "run_times": {"this_property": ["HSE06 single point (32 atoms, 16 k-points, spin-polarised): 59 s on 16 vCPUs (AMD EPYC).", "r²SCAN+U single point with independent-particle optics (32 atoms, 128 k-points, 260 bands, k·p interpolation between the k-points, spin-polarised): 5.2 min on 16 vCPUs (AMD EPYC).", "r²SCAN+U single point with independent-particle optics (32 atoms, 128 k-points, 1 k-point for the optics, 80 empty bands, spin-polarised): 3.0 min on 16 vCPUs (AMD EPYC).", "Together these used 2.4 vCPU-hours."]}}